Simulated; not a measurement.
{"formula": "Sc39N34", "space_group": "P-3m1", "property": "relaxed structure and formation energy", "method": {"name": "r²SCAN", "program": "dft", "known_error": "On compounds other than oxides and halides in our tests, it missed measured formation enthalpies by 0.06 eV per atom and volumes by 1.6% on average. Its competing phases and elements may have used any of our builds. Put on one zero, their energies agreed within 0.13 meV per atom in nine of ten, but about one magnetic run in fifty ended in another state."}, "notes": ["The hull is built from a list of measured and predicted phases of these elements, in the same method. Most of those were relaxed by a learned potential and then loosely by DFT, which in a few left the potential's cell as it was.", "In our tests the cohesive energies of 22 transition metals missed by 0.4 eV per atom on average, and a compound carries its elements' errors in proportion.", "The states at the Fermi level are averaged over about 0.1 eV.", "A label such as Sc1 counts that element's sites, in the structure's order.", "The formation energy is relative to hcp Sc (ferromagnetic in r²SCAN, unlike the real metal; the moments lower that metal by about 40 meV per Sc atom) and N₂ molecules.", "Our list of phases has no other structure of this formula, so none was compared.", "The relaxed crystal is itself among the listed phases, one from the Materials Project."], "values": {"formation_energy_eV_per_atom": -2.028, "energy_above_hull_meV_per_atom": 17, "cohesive_energy_eV_per_atom": 6.41, "band_gap_eV": 0.0, "states_at_fermi_level_per_eV_per_atom": 0.16, "unenhanced_sommerfeld_coefficient_mJ_per_K2_per_mol_of_atoms": 0.37, "density_g_per_cm3": 4.12, "volume_Å3_per_atom": 12.31, "magnetic_order": "none", "dimensions_of_bonding": 3, "is_polar": false, "nearest_neighbours_Å": {"Sc–N": 2.15}, "neighbours": {"Sc1, Sc2, Sc3, Sc4, Sc5, Sc8, Sc9, Sc10, Sc11, Sc12, Sc17, Sc18, Sc19 and Sc20": "6 N at 2.20 to 2.34 Å and 12 Sc at 3.15 to 3.19 Å [ScN₆ octahedron, angles 86 to 93°]", "Sc6, Sc15 and Sc16": "3 N at 2.15 to 2.17 Å and 12 Sc at 3.09 to 3.50 Å", "Sc7 and Sc14": "3 N at 2.21 Å and 12 Sc at 3.06 to 3.46 Å", "Sc13": "6 N at 2.28 Å and 12 Sc (3 at 3.09, 3 at 3.10 and 6 at 3.19 Å) [ScN₆ octahedron]", "N1, N2, N3, N4, N5, N7, N8, N9, N10, N13, N14, N15, N16 and N17": "6 Sc at 2.15 to 2.34 Å", "N6, N11 and N12": "6 Sc at 2.17 to 2.28 Å"}, "lowest_mixture_of_other_formulas": [{"formula": "Sc6N5", "space_group": "C2/m", "share_of_atoms": 0.753, "formation_energy_eV_per_atom": -2.002, "structure_is_from": "Alexandria"}, {"formula": "ScN", "space_group": "Fm-3m", "share_of_atoms": 0.247, "formation_energy_eV_per_atom": -2.18, "structure_is_from": "the Materials Project"}], "energy_above_that_mixture_meV_per_atom": 17}, "structure": {"cell": {"a": 3.19, "c": 101.97}, "sites": [["Sc", "1a", 0, 0, 0], ["Sc", "2c", 0, 0, 0.0763], ["Sc", "2c", 0, 0, 0.1526], ["Sc", "2c", 0, 0, 0.2288], ["Sc", "2c", 0, 0, 0.3049], ["Sc", "2c", 0, 0, 0.3842], ["Sc", "2c", 0, 0, 0.4618], ["Sc", "2d", "1/3", "2/3", 0.0254], ["Sc", "2d", "1/3", "2/3", 0.1017], ["Sc", "2d", "1/3", "2/3", 0.178], ["Sc", "2d", "1/3", "2/3", 0.2542], ["Sc", "2d", "1/3", "2/3", 0.33], ["Sc", "2d", "1/3", "2/3", 0.4086], ["Sc", "2d", "1/3", "2/3", 0.4858], ["Sc", "2d", "1/3", "2/3", 0.5669], ["Sc", "2d", "1/3", "2/3", 0.6449], ["Sc", "2d", "1/3", "2/3", 0.7204], ["Sc", "2d", "1/3", "2/3", 0.7966], ["Sc", "2d", "1/3", "2/3", 0.8729], ["Sc", "2d", "1/3", "2/3", 0.9491], ["N", "2c", 0, 0, 0.0382], ["N", "2c", 0, 0, 0.1145], ["N", "2c", 0, 0, 0.1908], ["N", "2c", 0, 0, 0.2672], ["N", "2c", 0, 0, 0.3442], ["N", "2c", 0, 0, 0.4218], ["N", "2d", "1/3", "2/3", 0.0636], ["N", "2d", "1/3", "2/3", 0.1399], ["N", "2d", "1/3", "2/3", 0.2163], ["N", "2d", "1/3", "2/3", 0.2927], ["N", "2d", "1/3", "2/3", 0.5262], ["N", "2d", "1/3", "2/3", 0.6046], ["N", "2d", "1/3", "2/3", 0.6817], ["N", "2d", "1/3", "2/3", 0.7583], ["N", "2d", "1/3", "2/3", 0.8346], ["N", "2d", "1/3", "2/3", 0.911], ["N", "2d", "1/3", "2/3", 0.9873]], "relaxed_in": "r²SCAN", "before_relaxation": {"source": "a calculated one from the Materials Project", "space_group": "P-3m1", "cell": {"a": 3.22, "c": 101.386}, "sites": [["Sc", "1a", 0, 0, 0], ["Sc", "2c", 0, 0, 0.0769], ["Sc", "2c", 0, 0, 0.1539], ["Sc", "2c", 0, 0, 0.2307], ["Sc", "2c", 0, 0, 0.3074], ["Sc", "2c", 0, 0, 0.3858], ["Sc", "2c", 0, 0, 0.4624], ["Sc", "2d", "1/3", "2/3", 0.0256], ["Sc", "2d", "1/3", "2/3", 0.1025], ["Sc", "2d", "1/3", "2/3", 0.1795], ["Sc", "2d", "1/3", "2/3", 0.2563], ["Sc", "2d", "1/3", "2/3", 0.3326], ["Sc", "2d", "1/3", "2/3", 0.4103], ["Sc", "2d", "1/3", "2/3", 0.4864], ["Sc", "2d", "1/3", "2/3", 0.5653], ["Sc", "2d", "1/3", "2/3", 0.6423], ["Sc", "2d", "1/3", "2/3", 0.7181], ["Sc", "2d", "1/3", "2/3", 0.7949], ["Sc", "2d", "1/3", "2/3", 0.8718], ["Sc", "2d", "1/3", "2/3", 0.9487], ["N", "2c", 0, 0, 0.0385], ["N", "2c", 0, 0, 0.1154], ["N", "2c", 0, 0, 0.1923], ["N", "2c", 0, 0, 0.2693], ["N", "2c", 0, 0, 0.347], ["N", "2c", 0, 0, 0.4235], ["N", "2d", "1/3", "2/3", 0.0641], ["N", "2d", "1/3", "2/3", 0.141], ["N", "2d", "1/3", "2/3", 0.2179], ["N", "2d", "1/3", "2/3", 0.2951], ["N", "2d", "1/3", "2/3", 0.5256], ["N", "2d", "1/3", "2/3", 0.603], ["N", "2d", "1/3", "2/3", 0.679], ["N", "2d", "1/3", "2/3", 0.7564], ["N", "2d", "1/3", "2/3", 0.8333], ["N", "2d", "1/3", "2/3", 0.9102], ["N", "2d", "1/3", "2/3", 0.9872]]}}, "notes_on_the_results": {"notes": ["DFT reaches this structure both by itself and after a learned potential has taken the relaxation's first steps. No distortion of lower symmetry was looked for, except any that an order of spins or orbitals brings, so the crystal may be unstable against one.", "Through its 3 to 6 N, each Sc shares edges with 3 to 12 Sc, and corners with 6 to 9 Sc (Sc–N–Sc 92 to 180°).", "No lower state came from starting with parallel or opposed spins."]}, "run_times": {"relaxation_and_ground_state": ["The learned potential PET-MAD, first guess at the structure, which DFT may not use (73 atoms): 22 s on 4 vCPUs (AMD EPYC).", "r²SCAN single point (73 atoms, 49 k-points, spin-polarised): 6.0 min on 4 vCPUs (Intel Xeon 6975P-C).", "r²SCAN single point, 13 runs: from 37 s (73 atoms, 121 k-points, light settings) to 18 min (146 atoms, 72 k-points, spin-polarised, light settings) on 16 vCPUs, summing to 62 min.", "r²SCAN relaxation (73 atoms, 144 k-points, 5 steps): 92 s on 16 vCPUs (AMD EPYC).", "r²SCAN relaxation (73 atoms, 81 k-points, 5 steps): 4 s on one H100 GPU.", "r²SCAN single point with band energies (73 atoms, 144 k-points, bands at 58 k-points): 5 s on one H100 GPU.", "Together these used 17 vCPU-hours and 9 s of an H100."]}}